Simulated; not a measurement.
{"formula": "YAl3", "space_group": "P6_3/mmc", "property": "vacancy", "of": {"defect": "Y vacancy", "charge": 0}, "method": {"name": "r²SCAN supercell, relaxed in a fixed cell", "program": "dft", "known_error": "In 25 pure metals the vacancy's energy was 0.3 eV from the measured one on average and up to 1.1 eV off; no alloy or metallic compound was checked, and of magnetic compounds only two oxides, whose O vacancies were 0.3 and 0.9 eV too high."}, "notes": ["It is in a supercell of 48 atoms that repeats every 10.9 Å.", "Its cell was run without spin, so no moment was looked for.", "In the compound the chemical potential of Y is at most its element's, and wherever it is lower, the vacancy costs less by as much."], "values": {"formation_energy_with_its_atom_put_in_its_element_eV": 3.37, "the_same_with_no_atom_moved_eV": 3.89, "element_as": "hcp Y (space group P6_3/mmc, ferromagnetic in r²SCAN, unlike the real metal; the moments lower that metal by about 40 meV per Y atom)", "change_of_net_moment_muB": null}, "structure": {"cell": {"a": 6.287, "c": 4.589}, "sites": [["Y", "2c", "1/3", "2/3", 0.25], ["Al", "6h", 0.8553, 0.7106, 0.25]], "relaxed_in": "r²SCAN", "starting_structure": "a calculated one from the Materials Project"}, "ground_state": {"method": "r²SCAN", "program": "dft", "energy_above_hull_meV_per_atom": 0, "magnetic_order": "none"}, "notes_on_the_results": {"notes": ["Relaxing moves the nearest atoms: 12 Al by 0.17 Å inwards on average.", "A learned potential (PET-OMat) gave DFT its first guess, and found no other low minimum by pushing the atoms around this vacancy."]}, "run_times": {"this_property": ["The learned potential PET-OMat, relaxations of a supercell with a vacancy (47 atoms, 1 defect position): 20 s on 16 vCPUs (Intel Xeon).", "r²SCAN relaxation in a fixed cell, 2 runs (16 k-points, 4 steps): 13 s (47 atoms) and 31 s (48 atoms) on 16 vCPUs (AMD EPYC).", "r²SCAN single point, 2 runs: 22 s (8 atoms, 1,176 k-points) and 56 s (47 atoms, 196 k-points) on 16 vCPUs (AMD EPYC).", "r²SCAN single point, 2 runs: 6 s (8 atoms, 96 k-points) and 27 s (47 atoms, 16 k-points) on 4 vCPUs (AMD EPYC).", "Together these used 40 vCPU-minutes.", "Its runs, timed or not, include those on the perfect crystal, but not any shared ones behind its element's energy."]}}